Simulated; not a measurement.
{"formula": "UBr2F", "space_group": "R3m", "property": "magnetic ordering temperature, exchange couplings and magnons", "method": {"name": "r²SCAN+rVV10 fit to collinear orders' energies, with a classical Monte Carlo", "program": "The DFT code and UppASD 6.0.2", "known_error": "Our tests had too few crystals with such spins to give its error."}, "notes": ["These values belong to the calculated collinear order, which may well not be the real one, and another order would have others.", "The couplings are from the energies of collinear orders, with the relaxed crystal held. 16 runs were made, in cells of up to 16 atoms. The k-meshes have 24 to 64 points. The order's distortion, which is averaged out of the structure, is left out of these runs too. It lowers the calculated order, so the model can understate that order's stability and its ordering temperature.", "The Curie–Weiss temperature is much rougher than an ordering temperature, and can have the wrong sign where couplings compete.", "With the same couplings, quantum spins S would have mean-field and Curie–Weiss temperatures (S + 1)/S times as large as these classical ones.", "The remaining notes are on the crystal's structure and ground state.", "A partly filled 5f shell has several states in r²SCAN, and a calculation can end in one that is up to 0.1 eV per atom above the lowest, with another gap and another ranking of the magnetic orders.", "The ground state's moments on uranium are the spins alone, without the orbital moments that spin–orbit coupling brings. The real moments on uranium, and their order, may be quite different, or they may vanish.", "r²SCAN puts the filled 5f levels of uranium too high and the empty ones too low, so the real gap may be much wider than r²SCAN's, as it was by 1.5 to 2 eV in our tests of three dioxides.", "With spin–orbit coupling a gap in r²SCAN+rVV10 is usually too narrow, so it needn't be nearer the real one than the gap without.", "r²SCAN+rVV10 can choose the wrong magnetic order, or give one to a crystal that really has none."], "caution": "Some of these results are doubtful; see the notes after them.", "values": {"curie_temperature_K": null}, "structure": {"cell": {"a": 4.177, "c": 20.87}, "sites": [["U", "3a", 0, 0, 0], ["Br", "3a", 0, 0, 0.2401], ["Br", "3a", 0, 0, 0.4265], ["F", "3a", 0, 0, 0.6666]], "relaxed_in": "r²SCAN+rVV10", "starting_structure": "a calculated one from the Alexandria database"}, "ground_state": {"method": "r²SCAN+rVV10", "program": "dft", "energy_above_hull_meV_per_atom": 0, "magnetic_order": "ferromagnetic", "kind_of_order_is_decided_in_this_method": false}, "notes_on_the_results": {"notes": ["The fit is too poor for any of the figures below to be given as a value. Such a misfit comes from couplings of more than two spins, from orbitals that are filled differently in different orders, or from longer couplings than could be fitted.", "They are fitted to E = −Σ J e·e over pairs of unit vectors, so a positive J favours parallel spins. There are 5 couplings, out to 8.5 Å, which take in those of longer bonds. Of the couplings, 4 are too small to tell from none, and taken as none. The fit misses the energies by 10 meV per spin, where those energies span 36 meV per spin. The spins are U 3.0 μB, by the orders' net moments. Spin–orbit coupling is left out, and the functional describes the f moments of U badly, so what follows may be far from the truth.", "The chief couplings in meV, each with the first atom's number of such neighbours: U–U +4.26 (6 at 7.23 Å).", "All of one atom's couplings add up to: U +25.5 meV.", "In the model this order is stable against every small turn, so no spiral, canting or other order lies lower.", "In a classical Monte Carlo (UppASD) it orders at 50 K, against 99 K in mean field. In one direction its order has next to no stiffness, since its layers or chains are hardly coupled or since couplings cancel, and a lone layer or chain of such spins never quite orders. So the Monte Carlo's figure is only an estimate: the temperature at which the order spreads across the finite sample that was simulated, or across one of its layers. Whether and where the real crystal orders would depend on its anisotropy and on quantum fluctuations, which are left out. The Curie–Weiss temperature is +99 K for these classical spins.", "Magnons, by UppASD's linear spin-wave theory without anisotropy: their band is 26 meV wide, and some spins twist almost freely, at least in one direction, so no stiffness is given for the long waves.", "The remaining notes are on the crystal's structure and ground state.", "The magnetic order is undecided, since the lowest states are too close to rank with confidence.", "The gap depends on the order: in r²SCAN+rVV10 and on the same k-points, another state, with opposed spins and no net moment, has a gap that is 0.31 eV wider.", "A distortion to a lower symmetry shifts atoms by up to 0.02 Å, which is averaged out in the structure that is given."]}, "run_times": {"this_property": ["r²SCAN+rVV10 single point, 14 runs (spin-polarised): from 78 s (8 atoms, 64 k-points) to 34 min (16 atoms, 24 k-points) on 4 vCPUs (Intel Xeon), summing to 3.2 h.", "r²SCAN+rVV10 single point, 2 runs (16 atoms, 30 k-points, spin-polarised): 4.8 to 7.3 min each on 16 vCPUs.", "UppASD, classical Heisenberg Monte Carlo temperature scan with the model's ground state and spin waves (4 spins and 12 couplings per cell, supercells of some thousands of spins): 22 s on 16 vCPUs (Intel Xeon).", "Together these used 16 vCPU-hours."]}}